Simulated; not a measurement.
{"formula": "CaCu2S2", "space_group": "P-3m1", "property": "point defect", "of": {"defect": "La on Ca's site"}, "method": {"name": "HSE06 supercell at one k-point, with the atoms held where r²SCAN left them after a search in PBEsol, and corrected for its size", "program": "VASP 6.6.1, with our DFT code for the band gap and the permittivities, and pydefect 0.10.1 for the correction", "known_error": "Twenty donors' levels were 0.13 eV from measured ones on average, but the eight deeper than 0.1 eV were 0.3 off and the worst 1.2."}, "notes": ["Charges from +1 to −3 were calculated, in a supercell of 60 atoms whose images lie 10.1 Å apart. There, at one mean-value k-point, away from Γ, VASP relaxed 23 defect structures with PBEsol, and then, with r²SCAN, the best at each charge that the defect held. A relaxation stops, often at its first step in the second functional, once it is predicted to gain under 4 meV more in the first or 8 meV in the second, and that gain is counted. One that runs out of steps may have up to 50 meV left. The size correction (after Kumagai and Oba) uses a static permittivity of 12.3 to 13.0 by axis.", "VASP then ran HSE06 on four of the defect's structures and on the perfect cell, with the atoms held. Those are the states that were stable in r²SCAN or might become so, with any other spin that lay lowest in PBEsol but that neither of the two could hold, and the hybrid hasn't tested any other charge. The valence-band top is the perfect cell's highest level, moved by r²SCAN's step from its k-point to the true top, and the gap of 2.4 eV is HSE06's by our DFT code.", "Where La has a partly filled d or f shell, its levels are less sure, since its structures and spins come from semilocal functionals, and a hybrid too can misplace such a shell.", "Only the nearest neighbours are listed, so longer bonds may be left out.", "The remaining notes are on the crystal's structure and ground state.", "r²SCAN puts Cu's and Ag's filled d levels too high, so such a compound's gap is typically 0.6 to 1.1 eV too narrow, and can close."], "caution": "Some of these results are doubtful; see the notes after them.", "values": {"host_band_gap_eV": 2.42, "stable_charges": null, "transition_levels": [{"charges": "+1/0", "above_valence_band_eV": null, "below_conduction_band_eV": null}]}, "structure": {"cell": {"a": 3.894, "c": 6.506}, "sites": [["Ca", "1a", 0, 0, 0], ["Cu", "2d", "1/3", "2/3", 0.3744], ["S", "2d", "1/3", "2/3", 0.7412]], "relaxed_in": "r²SCAN", "starting_structure": "a measured one from the Crystallography Open Database"}, "ground_state": {"method": "r²SCAN", "program": "our DFT code", "energy_above_hull_meV_per_atom": 17, "magnetic_order": "none"}, "notes_on_the_results": {"notes": ["The study in r²SCAN has these doubts. At a charge of 0 the electron settles on La, whose empty 4f levels r²SCAN puts too low, so that charge's energy and levels aren't settled. The hybrid ran only on its structures, so a level beside a charge of 0 isn't settled here either.", "As the Fermi level rises through the gap, the defect's charge seems to go from +1 to 0. (+1/0) isn't settled, and came out 2.39 eV above the valence-band top and 0.03 eV below the conduction-band bottom. No negative state was found to be stable in the gap (but no starting structure put a second electron into the first one's distortion).", "Counting from the valence-band top, the study from r²SCAN's energies, in the same gap, has (+1/0) at 2.39 eV. That study's energy at a charge of 0 isn't plain r²SCAN's, whose self-interaction tends to spread a carrier. The trapped electron's energy is taken from its orbital, as calculated in the same structure without that carrier. Not all of that study's levels are settled.", "At a charge of +1, it has 6 S at 2.85 Å and 6 Cu at 3.31 Å, where Ca had 6 S at 2.81 Å and 6 Cu at 3.31 Å. At a charge of 0, with one unpaired electron and 51% of the atoms' spin on one La, it has 6 S at 2.88 Å and 6 Cu at 3.30 to 3.33 Å, where Ca had 6 S at 2.81 Å and 6 Cu at 3.31 Å.", "HSE06 often makes so wide a gap too narrow, by a few tenths of an eV or, in the widest, by over 2 eV, so levels may lie further from one edge or both than is given, and one just inside the true gap may be missed.", "The remaining notes are on the crystal's structure and ground state.", "Only estimates put some other structures of this formula higher, so one may still be lower. They rest partly on a stored DFT result in our DFT code's r²SCAN+rVV10, shifted by a fit to the scale of our DFT code's r²SCAN, and partly on a structure that a learned potential relaxed, and DFT didn't."]}, "run_times": {"this_property": ["Our DFT code, r²SCAN single point (5 atoms, 144 k-points): 5 s on 4 vCPUs (AMD EPYC).", "Our DFT code, HSE06 single point with band energies (5 atoms, 144 k-points, bands at 2 k-points): 21 s on 16 vCPUs (AMD EPYC).", "Our DFT code, r²SCAN single point with band energies (5 atoms, 243 k-points, bands at 4 k-points): 5 s on 4 vCPUs (AMD EPYC).", "Our DFT code, r²SCAN DFPT Γ-point phonons, permittivity and Born charges with their ground state (5 atoms, 196 k-points, further k-points of its own for the field's response): 46 s on 4 vCPUs (AMD EPYC).", "pydefect, finite-size charge corrections, 32 runs: 2 to 5 s each on 4 vCPUs, summing to 75 s.", "Its runs, timed or not, include those on the perfect crystal, and the semilocal search for the defect's structures."]}}